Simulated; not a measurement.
{"formula": "Cs2S3", "space_group": "Cmc2_1", "property": "second-order optical susceptibility", "method": {"name": "r²SCAN perturbation theory to third order, for the electrons at low frequency with the ions held, on the structure from r²SCAN+rVV10", "program": "The DFT code, with our own scripts for the figures over directions", "known_error": "In our tests on 17 crystals with gaps over 1.5 eV in r²SCAN, a main entry was typically 15% from the one measured with infrared light and at worst 3 times it, in NaNO₂, and small entries were far rougher."}, "notes": ["The response has local fields but no excitons, and keeps r²SCAN's own gap, which is about 1.7 eV on its k-mesh, though a mesh can miss the band edges.", "d is half of χ⁽²⁾, in Voigt's notation with x, y and z along a, b and c. Symmetry, and Kleinman's at low frequency, gives the entries that aren't listed, and all change sign in the inverted crystal.", "A powder's d is Kurtz and Perry's root mean square over orientations, which ignores phase matching. The largest d is a size, without its sign.", "The remaining notes are on the crystal's structure and ground state.", "The gap in r²SCAN+rVV10 is typically 20 to 30% too narrow, by our tests."], "structure": {"cell": {"a": 7.619, "b": 11.006, "c": 7.957}, "sites": [["Cs", "4a", 0, 0.0704, 0], ["Cs", "4a", 0, 0.3983, 0.7738], ["S", "4a", 0, 0.2938, 0.3053], ["S", "8b", 0.2204, 0.3346, 0.1599]], "relaxed_in": "r²SCAN+rVV10", "starting_structure": "a measured one from the Crystallography Open Database"}, "values": {"powder_d_pm_per_V": 19.7, "largest_d_with_pump_and_harmonic_polarised_alike_pm_per_V": 30.8, "light_polarised_for_that_d": "at θ = 35° from z and φ = 0° from x", "d_pm_per_V": {"d33": 28.2, "d31": 18.9, "d32": 3.85}, "refractive_indices_for_light_polarised": {"along a": 2.053, "along b": 1.84, "along c": 1.869}, "miller_ratio_pm_per_V": 1.005}, "ground_state": {"method": "r²SCAN+rVV10", "program": "dft", "energy_above_hull_meV_per_atom": 0, "magnetic_order": "none"}, "notes_on_the_results": {"notes": ["Miller's ratio is the powder's d over the cube of the mean linear susceptibility. The run bounds its own numerical error at 0.02 pm/V in an entry of d."]}, "run_times": {"this_property": ["r²SCAN DFPT Raman tensors and χ⁽²⁾ with their ground state (10 atoms, 48 k-points, 100-point k-mesh for the density and further k-points of its own for the field's response): 8 s on one H100 GPU."]}}